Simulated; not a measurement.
{"formula": "CoNi6Zn", "space_group": "P4/mmm", "property": "optical response and colour of a metal", "method": {"name": "r²SCAN", "program": "dft", "known_error": "In our tests on 21 metals, its reflectance near 633 nm missed the measured one by 4 percentage points in the median, but by 19 to 28 in copper, TiN and AuAl₂, and in an earlier test by 38 in VN."}, "notes": ["The spectrum is that of independent particles, without local fields or spin–orbit coupling. The free electrons' damping isn't calculated, but taken as 0.1 eV. The transitions between bands are smeared by 0.1 eV, and their lifetimes, which would smooth peaks and dips, are left out.", "A reflectance is a flat surface's at normal incidence, and the colour is that of its mirror reflection in daylight. They and ε are means over polarisations. The film is free-standing and has that mean ε, and the sunlight is AM1.5G. The sphere is far smaller than the wavelength, and a value for a range is a mean over photon energy.", "These are the figures of the magnetic order that is given, and can change much with that order. The plasma energy and colour can be far off if the moments are false.", "The lowest plasmon is taken as the first energy at which ε₁ rises through zero with an ε₂ under 2, or under 5 if that zero is sharp. The strongest peak of energy loss can lie far higher. Over 8 eV ε₁ often grazes zero, so the plasmon can be many eV wide, and another zero could have counted. Its energy hasn't been tested against measurement.", "The remaining notes are on the crystal's structure and ground state.", "r²SCAN puts the magnetic metals Cr, Fe and Co too low in energy beside many of their compounds, so one that has been made can seem unstable, most of all where that element is among its competing phases.", "r²SCAN can give a metal moments that are too large, or that the real one lacks, and can choose the wrong order."], "structure": {"cell": {"a": 3.505, "c": 7.032}, "sites": [["Co", "1a", 0, 0, 0], ["Ni", "1c", 0.5, 0.5, 0], ["Ni", "1d", 0.5, 0.5, 0.5], ["Ni", "4i", 0, 0.5, 0.244], ["Zn", "1b", 0, 0, 0.5]], "relaxed_in": "r²SCAN", "starting_structure": "a calculated one from the Alexandria database"}, "values": {"unscreened_plasma_energy_of_free_electrons_eV": 5.67, "least_unscreened_plasma_energy_over_polarisations_eV": 5.23, "polarisation_of_plasmon_and_onset": "across c", "lowest_plasmon_eV": 11.35, "interband_onset_eV": null, "reflectance_percent": {"450 nm": 64, "550 nm": 69, "633 nm": 69, "650 nm": 69}, "permittivity_at_633_nm": {"ε1": -13, "ε2": 23}, "interband_ε2": {"0.5 eV": 84, "0.75 eV": 74, "1 eV": 67, "1.25 eV": 41, "1.5 eV": 29, "2 eV": 22, "3 eV": 11, "5 eV": 4.8}, "plasmonic_quality_−ε1/ε2_at_633_nm": 0.59, "colour_CIELAB": {"L*": 86, "a*": -1, "b*": 3, "C*": 3}, "sunlight_absorbed_by_an_opaque_piece_percent": 28, "daylight_through_a_10_nm_film_percent": 20, "width_of_hyperbolic_range_eV": 0.0, "absorption_of_a_small_sphere_in_water_um2_per_um3": {"400 to 700 nm": 14, "700 to 1350 nm": 3.1}, "mean_interband_ε2_from_800_to_2500_nm": 59}, "ground_state": {"method": "r²SCAN", "program": "dft", "energy_above_hull_meV_per_atom": 5, "magnetic_order": "ferromagnetic"}, "notes_on_the_results": {"notes": ["The free electrons' plasma energy is 5.67 eV (5.9 across c and 5.2 along c). The plasmon is given for light polarised across c, where the crystal conducts best. That polarisation's ε₁ first rises through zero at 5.33 eV, but with an ε₂ of 5.1 that is too damped to count as a plasmon. The lowest zero that is sharp, or has little loss, is the plasmon at 11.35 eV.", "Up to 8 eV, the mean ε₂ of the transitions between bands has a local peak of 7.3 at 5.8 eV. For light polarised across c, the ε₂ of the transitions between bands is already over 1 at 0.3 eV, the lowest energy that is looked at, so no onset is given. A clear window, in which it stays under 1 just above the plasmon, is looked for only where the plasmon lies under 5 eV.", "At 633 nm, depending on the polarisation, it reflects 68% across c and 70% along c, a contrast of 3 points by the unrounded values.", "Between 0.5 and 5 eV, a small sphere of it in water absorbs with its most prominent peak at 4.66 eV, where its cross-section for each volume is 96 μm² per μm³ and ε is −2.5 + 4.6i for the polarisation that absorbs most. The sphere's plasmon needs ε₁ near −3.5 and a small ε₂."]}, "run_times": {"this_property": ["r²SCAN single point with independent-particle optics (8 atoms, 980 k-points, 245-point k-mesh for the optics, 139 bands, k·p interpolation between the k-points, spin-polarised): 3.4 min on 4 vCPUs (AMD EPYC)."]}}